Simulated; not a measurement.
{"formula": "Y3IrPt2In3", "space_group": "P-62m", "property": "plasma frequency and Fermi velocity", "method": {"name": "r²SCAN", "program": "The DFT code and BoltzTraP2 26.3.1", "known_error": "In our tests on 28 metals, its plasma frequencies missed the measured ones by 13% in the median and were mostly too high, most of all in the magnets Fe and FeSn, at 1.7 and 2.6 times the measured."}, "notes": ["BoltzTraP2 interpolated the bands from 228 irreducible k-points. The sums over the Fermi surface are at 300 K, without spin–orbit coupling. The plasma frequency is Drude's, unscreened. All electrons are taken to have one mean free path λ, which isn't calculated. Correlations that make electrons heavier are left out."], "values": {"plasma_frequency_eV": 3.86, "rms_fermi_velocity_1e5_m_per_s": 4.14, "resistivity_times_mean_free_path_1e-16_ohm_m2": 15.5, "lowest_plasma_frequency_eV": 3.62, "highest_plasma_frequency_eV": 4.29, "resistivity_times_mean_free_path_along_best_axis_1e-16_ohm_m2": 11.3, "resistivity_times_mean_free_path_along_worst_axis_1e-16_ohm_m2": 18.9}, "structure": {"cell": {"a": 7.558, "c": 3.931}, "sites": [["Y", "3f", 0.4034, 0, 0], ["Ir", "1a", 0, 0, 0], ["Pt", "2d", "1/3", "2/3", 0.5], ["In", "3g", 0.745, 0, 0.5]], "relaxed_in": "r²SCAN", "starting_structure": "a calculated one from the Open Quantum Materials Database"}, "ground_state": {"method": "r²SCAN", "program": "dft", "energy_above_hull_meV_per_atom": 0, "magnetic_order": "none"}, "notes_on_the_results": {"notes": ["The plasma frequency is 3.62 eV in the ab plane and 4.29 along c, with a root mean square of 3.86. On their own k-mesh, these sums have 0.72 states per eV and atom at the Fermi level.", "The resistivity times λ is 18.9 × 10⁻¹⁶ Ω m² in the ab plane and 11.3 along c, with a harmonic mean of 15.5."]}, "run_times": {"this_property": ["r²SCAN single point with band energies, 2 runs (9 atoms, 270 k-points): 24 s (bands at 49 k-points) and 32 s (bands at 108 k-points) on 4 vCPUs (AMD EPYC).", "r²SCAN single point with band energies, 3 runs (9 atoms, 270 k-points): from 17 s (bands at 228 k-points) to 33 s (bands at 320 k-points) on 16 vCPUs (AMD EPYC), summing to 78 s.", "BoltzTraP2, band interpolation and Boltzmann transport, 3 runs (9 atoms, 6 bands): from 6 s (49 irreducible k-points) to 6 s (228 irreducible k-points) on 4 vCPUs (Intel Xeon), summing to 18 s.", "Together these used 26 vCPU-minutes."]}}